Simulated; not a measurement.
{"formula": "TiCoPdAl", "space_group": "F-43m", "property": "plasma frequency and Fermi velocity", "method": {"name": "r²SCAN", "program": "The DFT code and BoltzTraP2 26.3.1", "known_error": "In our tests on 28 metals, its plasma frequencies missed the measured ones by 13% in the median and were mostly too high, most of all in the magnets Fe and FeSn, at 1.7 and 2.6 times the measured."}, "notes": ["BoltzTraP2 interpolated the bands from 288 irreducible k-points. The sums over the Fermi surface are at 300 K, without spin–orbit coupling, averaged over magnetic domains. The plasma frequency is Drude's, unscreened. All electrons are taken to have one mean free path λ, which isn't calculated. Correlations that make electrons heavier are left out.", "These are the figures of the magnetic order that is given, and can change much with that order.", "The remaining notes are on the crystal's structure and ground state.", "r²SCAN puts the magnetic metals Cr, Fe and Co too low in energy beside many of their compounds, so one that has been made can seem unstable, most of all where that element is among its competing phases.", "r²SCAN can give a metal moments that are too large, or that the real one lacks, and can choose the wrong order."], "caution": "The crystal's structure or ground state is in some doubt; see the notes after the results.", "values": {"plasma_frequency_eV": 2.41, "rms_fermi_velocity_1e5_m_per_s": 2.8, "resistivity_times_mean_free_path_1e-16_ohm_m2": 26.0}, "structure": {"cell": {"a": 6.056}, "sites": [["Ti", "4a", 0, 0, 0], ["Co", "4c", 0.25, 0.25, 0.25], ["Pd", "4d", 0.75, 0.75, 0.75], ["Al", "4b", 0.5, 0.5, 0.5]], "relaxed_in": "r²SCAN", "starting_structure": "a calculated one from the Open Quantum Materials Database"}, "ground_state": {"method": "r²SCAN", "program": "dft", "energy_above_hull_meV_per_atom": 32, "magnetic_order": "antiferromagnetic"}, "notes_on_the_results": {"notes": ["On their own k-mesh, these sums have 0.39 states per eV and atom at the Fermi level.", "The remaining notes are on the crystal's structure and ground state.", "In its magnetic order, a distortion strains the crystal by up to 1.7%, which is averaged out in the structure that is given."]}, "run_times": {"this_property": ["r²SCAN single point with band energies, 5 runs (16 atoms, 1,024 k-points, spin-polarised): from 50 s (bands at 46 k-points) to 1.8 min (bands at 320 k-points) on 16 vCPUs (AMD EPYC), summing to 6.1 min.", "BoltzTraP2, band interpolation and Boltzmann transport, 3 runs (16 atoms, 14 bands): from 4 s (46 irreducible k-points) to 6 s (288 irreducible k-points) on 4 vCPUs (AMD EPYC), summing to 14 s.", "Together these used 99 vCPU-minutes."]}}